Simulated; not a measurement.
{"formula": "Cu3TiO4", "space_group": "C2/m", "property": "orbital make-up of the electronic states", "method": {"name": "r²SCAN+U (U = 3 eV on Cu and 1.4 eV on Ti), with Löwdin's projections of the states", "program": "our DFT code", "known_error": "In our tests on eleven compounds of Cr to Ni, VASP's U, which acts on other orbitals than our DFT code's, gave the d states 1 to 9 points more of the valence edge, in one made the lowest empty state another band's, and moved the d states' centre up by up to 0.4 eV and the anion's p down by up to 0.6 in the five where those were compared, while another choice of orbitals often changes a share by 10 to 60% of itself."}, "notes": ["Our DFT code projects the states on free atoms' orbitals, made orthogonal by Löwdin's method, and our own script averages over energy, so counts and shares are approximate.", "A shell's centre is the mean energy of the middle 80% of its filled states, over all its element's atoms, and its marks are the means around their 10% and 90% points. Its count includes its share of the bonds, so a formally empty shell has one too.", "What a shell has below the lowest energy that is counted, as in the 2s bands of N, O and F, is left out, so its count can be short.", "Energies are from the valence-band top, and states are counted down to −12 eV. A shell may have gaps between its marks, so its centre is a mean and needn't be a level. Weight in a distant band can pull a mark far out, and the centre too.", "The U lowers the filled states of the shell that it acts on and raises the empty ones, so these figures depend on its size.", "The shares of the highest filled and the lowest empty state are means over any states that are degenerate with them. Those within 0.3 eV can differ, since a flatter band nearby can outweigh that state.", "The rest of the states lies in shells that aren't named, such as most elements' outer s, or in no orbital, as between the atoms. Most metals' empty p shells aren't projected on, so their neighbours' counts and shares take in part of that weight.", "The remaining notes are on the crystal's structure and ground state.", "In our tests on ten oxides and oxychlorides of divalent Cu, the gap in r²SCAN with a U missed measured ones by 0.4 eV on average, and was from 1.0 too narrow to 0.4 too wide.", "r²SCAN+U can choose the wrong magnetic order, or give one to a crystal that really has none.", "With a U, an order of the d orbitals can distort a crystal far more than it really does."], "caution": "The crystal's structure or ground state is in some doubt; see the notes after the results.", "structure": {"cell": {"a": 11.747, "b": 2.941, "c": 5.721, "beta": 106.24}, "sites": [["Cu", "2a", 0, 0, 0], ["Cu", "4i", 0.2644, 0, 0.7092], ["Ti", "2d", 0, 0.5, 0.5], ["O", "4i", 0.1024, 0, 0.6568], ["O", "4i", 0.4281, 0, 0.7796]], "relaxed_in": "r²SCAN+U (U = 3 eV on Cu and 1.4 eV on Ti)", "starting_structure": "a calculated one from the Alexandria database"}, "values": {"filled_shells": {"Cu 3d": {"electrons_per_atom": 9.5, "centre_eV": -2.73, "lower_mark_eV": -5.2, "upper_mark_eV": -1.1}, "Ti 3d": {"electrons_per_atom": 1.9, "centre_eV": -4.49, "lower_mark_eV": -6.3, "upper_mark_eV": -1.4}, "O 2p": {"electrons_per_atom": 5.1, "centre_eV": -4.02, "lower_mark_eV": -6.2, "upper_mark_eV": -1.2}}, "shares_within_0.3_eV_of_the_valence_band_top_percent": {"Cu 3d": 63, "O 2p": 23, "Ti 3d": 2, "the rest": 12}, "shares_within_0.3_eV_of_the_conduction_band_bottom_percent": {"Cu 3d": 55, "O 2p": 20, "Ti 3d": 19, "the rest": 7}, "shares_of_the_highest_filled_state_percent": {"Cu 3d": 60, "O 2p": 26, "Ti 3d": 4, "the rest": 10}, "shares_of_the_lowest_empty_state_percent": {"Cu 3d": 54, "Ti 3d": 26, "O 2p": 13, "the rest": 7}}, "ground_state": {"method": "r²SCAN+U", "program": "our DFT code", "energy_above_hull_meV_per_atom": 20, "magnetic_order": "antiferromagnetic"}, "notes_on_the_results": {"notes": ["The remaining notes are on the crystal's structure and ground state.", "The crystal's relaxation began in space group Cm with 8 atoms in the primitive cell, and ended within 0.03 Å of the higher symmetry of space group C2/m.", "The electrons with a U may settle in several states, and this is the lowest that a search found in this cell."]}, "run_times": {"this_property": ["Our DFT code, r²SCAN+U single point with density of states (16 atoms, 9×9×9 k-mesh, 19×19×19 k-mesh for the density of states, spin-polarised): 8.2 min on 16 vCPUs (Intel Xeon)."]}}